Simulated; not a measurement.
{"formula": "Ac3Mg2TaO9", "space_group": "P-3m1", "property": "band gap", "method": {"name": "HSE06, without phonons or spin–orbit coupling, but for the values that name the coupling", "program": "dft"}, "notes": ["The change that spin–orbit coupling makes to the gap is from HSE06 made self-consistent with it."], "structure": {"cell": {"a": 5.684, "c": 7.001}, "sites": [["Mg", "2d", "1/3", "2/3", 0.1691], ["Ac", "1a", 0, 0, 0], ["Ac", "2d", "1/3", "2/3", 0.7083], ["Ta", "1b", 0, 0, 0.5], ["O", "3e", 0.5, 0, 0], ["O", "6i", 0.1621, 0.8379, 0.3344]], "relaxed_in": "r²SCAN", "starting_structure": "a calculated one from the Alexandria database"}, "values": {"band_gap_eV": 4.87, "gap_type": "direct", "valence_top_at": "Γ", "conduction_bottom_at": "Γ", "least_direct_gap_eV": 4.87, "band_gap_with_spin_orbit_eV": 4.77, "least_direct_gap_with_spin_orbit_eV": 4.77}, "ground_state": {"method": "r²SCAN", "program": "dft", "energy_above_hull_meV_per_atom": 0, "band_gap_eV": 3.98, "band_gap_with_spin_orbit_eV": 3.86, "magnetic_order": "none"}, "notes_on_the_results": {"on_the_method": {"known_error": "In our tests on 35 oxides of early transition metals to which it gave over 4 eV, HSE06's gap was always wider than the measured one, mostly an edge of absorption, by 1.0 eV on average."}}, "run_times": {"this_property": ["HSE06 single point with band energies (15 atoms, 36 k-points, bands at 2 k-points): 22 s on 16 vCPUs (Intel Xeon).", "HSE06 single point (15 atoms, 18 k-points): 10 s on 16 vCPUs (Intel Xeon).", "HSE06+SOC single point (15 atoms, 18 k-points): 1.9 min on 32 vCPUs (AMD EPYC).", "Together these used 68 vCPU-minutes."]}}